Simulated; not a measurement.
{"material": "amorphous Al₀.₇Y₀.₃O₁.₅ on monolayer MoTe₂", "family": "amorphous insulators on monolayer channels", "design": {"channel": "MoTe2", "host": "Al", "guest": "Y", "share": 0.3, "nitrogen": 0}, "what": "one periodic stack of amorphous Al₀.₇Y₀.₃O₁.₅ and monolayer MoTe₂, with two interfaces", "formula": "Al45Mo12Y19H8O100Te24", "method": "A stack is periodic, with one perfect trigonal prismatic sheet of 12 formula units between the two faces of a film of the insulator. The film was melted and quenched alone by the learned potential PET-MAD, with every mass set to 25 u, and four hydrogens on each face, which extra anions balance (two H₂O in an oxide). Restraints kept it within 21 Å, the anions apart, and each hydrogen on an anion near its face. That potential, with D3's dispersion, laid the sheet on the film and set the stack's height. Then r²SCAN+rVV10 relaxed its atoms for up to about eight steps at Γ, and r²SCAN at one other k-point lined up the sheet and the film's middle by the potentials at their atoms. The insulator's edges are medians over 6 cells of the glass alone, which PET-MAD quenched and r²SCAN relaxed. They are from PBE0 with 1/ε∞ of exact exchange, in one snapshot of PET-MAD's zero-point and 300 K vibrations. The sheet is cut from the 2H crystal, as r²SCAN+rVV10 relaxes that. Its edges are the free sheet's in HSE06, each moved as spin–orbit coupling moves r²SCAN's. The code is our DFT code, but for the crystal, the spin–orbit shifts and the glass's ε∞, which are VASP's.", "check_against_measurements": {"summary": "This method failed its check, against 20 barriers for holes by photoemission on MoS₂ and WS₂ of one or more layers. A change of insulator was 1.31 eV off (root mean square), where 0.5 was allowed and predicting no change gives 1.28. The values were 1.0 eV off, and the worst, one each of TiO₂ and ZnO, 2.5 eV. Three changes of channel on silica were 0.95 eV off, against 0.57. Six conduction edges by internal photoemission were from 0.4 eV too low to 1.4 eV too high. These figures are from before hydrogen was tethered to the anions in the melt. The channel's gap, which the barrier for electrons subtracts, is unchecked, as are the density, the permittivity and the bonds.", "properties": {}}, "caveats": ["The barriers rest on the dipoles of the film's faces, which the potential and the assumed amount of hydrogen set, and the standard errors leave that out. The potential feels no long-range field, and nothing keeps a film unpolarised. So a stack's barriers are for the film's middle, between faces whose own can differ by 2 eV. An insulator that is grown on a sheet may meet it quite differently, and its screening of the sheet's gap isn't included.", "A stack has a gap if r²SCAN gives it over 0.3 eV at its one k-point. The others are averaged in, and the mean is unsound if they are the majority.", "By our own rule, a cell is partly crystallised if its cations' strongest Bragg peak is over half a perfect crystal's. Glassy ones have 0.15 to 0.4 of it, and some lie between.", "The hybrid's gaps of these glasses can miss those of real films by about 2 eV either way. Silica's is 9.9 eV against a measured 8.9 (Afanas'ev and Stesmans, 2000).", "The quick quench leaves defects in some films, such as molecules of water, or silicon with under four anions."], "this_stack": {"electron_barrier_ev": 2.113, "hole_barrier_ev": 3.091, "r2scan_gap_at_one_k_point_ev": 1.517}, "mean_of_all_stacks": {"electron_barrier_ev": 2.07, "hole_barrier_ev": 3.133, "percent_with_a_gap": 100.0}, "partly_crystallised": false, "strongest_bragg_peak_of_the_cations": 0.118, "closest_pair_across_without_hydrogen": {"atoms": "Te–O", "angstrom": 3.2}, "hydrogens_on_no_anion": 0, "oxygens_with_two_or_more_hydrogens": 1, "quench_ps": 13.8, "structure_from_learned_potential": {"lattice_angstrom": [[12.271, 0.0, 0.0], [-6.135, 10.627, 0.0], [0.0, 0.0, 26.657]], "sites_fractional": [["Mo", 0.1622, 0.6608, 0.0644], ["Te", 0.8291, 0.3274, 0.9981], ["Te", 0.832, 0.3286, 0.1306], ["Mo", 0.3288, 0.9944, 0.0648], ["Te", 0.996, 0.6634, 0.9981], ["Te", 0.9967, 0.6611, 0.1325], ["Mo", 0.1612, 0.1599, 0.0657], ["Te", 0.8291, 0.8281, 0.9985], ["Te", 0.8297, 0.8294, 0.1336], ["Mo", 0.3298, 0.4953, 0.0652], ["Te", 0.9961, 0.159, 0.9969], ["Te", 0.9963, 0.1623, 0.1327], ["Mo", 0.4962, 0.829, 0.0655], ["Te", 0.1642, 0.4947, 0.9968], ["Te", 0.1624, 0.4947, 0.1317], ["Mo", 0.497, 0.3282, 0.0657], ["Te", 0.1616, 0.9942, 0.9977], ["Te", 0.1636, 0.995, 0.1331], ["Mo", 0.6632, 0.6618, 0.0666], ["Te", 0.3276, 0.3249, 0.9991], ["Te", 0.3296, 0.3284, 0.1326], ["Mo", 0.8296, 0.9956, 0.0655], ["Te", 0.4979, 0.6634, 0.9988], ["Te", 0.495, 0.6615, 0.1332], ["Mo", 0.6613, 0.1602, 0.0648], ["Te", 0.3298, 0.8281, 0.9974], ["Te", 0.327, 0.8257, 0.1317], ["Mo", 0.8294, 0.496, 0.0653], ["Te", 0.4955, 0.1613, 0.9973], ["Te", 0.4951, 0.16, 0.1323], ["Mo", 0.9963, 0.8289, 0.0659], ["Te", 0.6628, 0.4963, 0.9986], ["Te", 0.6629, 0.4939, 0.1336], ["Mo", 0.9983, 0.3274, 0.0641], ["Te", 0.6628, 0.994, 0.9975], ["Te", 0.6621, 0.9952, 0.1329], ["Y", 0.9309, 0.6093, 0.702], ["O", 0.7033, 0.3805, 0.7766], ["Al", 0.8127, 0.7904, 0.7634], ["O", 0.9795, 0.488, 0.8133], ["Al", 0.1466, 0.251, 0.6585], ["Al", 0.2319, 0.5435, 0.3168], ["O", 0.5548, 0.1187, 0.3952], ["Al", 0.5942, 0.301, 0.6983], ["O", 0.6809, 0.0676, 0.4574], ["O", 0.45, 0.3219, 0.4718], ["O", 0.5373, 0.4222, 0.7205], ["O", 0.2073, 0.5568, 0.6229], ["O", 0.5554, 0.4802, 0.2839], ["O", 0.6781, 0.2904, 0.4705], ["O", 0.3428, 0.9153, 0.3445], ["Y", 0.1375, 0.3636, 0.7738], ["Al", 0.6858, 0.8775, 0.8364], ["Y", 0.7856, 0.714, 0.5655], ["O", 0.1608, 0.5534, 0.7452], ["O", 0.3925, 0.598, 0.4366], ["O", 0.8669, 0.5124, 0.892], ["Al", 0.3778, 0.1806, 0.5046], ["O", 0.7396, 0.4472, 0.6798], ["Al", 0.578, 0.1316, 0.4594], ["Al", 0.0845, 0.8686, 0.7592], ["O", 0.9311, 0.1437, 0.4401], ["O", 0.0151, 0.5175, 0.5568], ["O", 0.536, 0.3169, 0.6321], ["O", 0.5293, 0.8433, 0.5028], ["O", 0.243, 0.977, 0.7538], ["O", 0.8323, 0.9424, 0.8624], ["O", 0.4486, 0.9538, 0.2386], ["O", 0.4746, 0.6085, 0.6748], ["Al", 0.6106, 0.892, 0.4467], ["O", 0.0812, 0.3182, 0.6947], ["Al", 0.9332, 0.3062, 0.6843], ["O", 0.3498, 0.1538, 0.3869], ["Al", 0.065, 0.9639, 0.5082], ["Al", 0.8236, 0.1487, 0.7934], ["O", 0.8594, 0.022, 0.351], ["O", 0.1293, 0.1028, 0.8546], ["O", 0.9086, 0.885, 0.6113], ["O", 0.6245, 0.3516, 0.8853], ["Al", 0.4269, 0.0791, 0.356], ["O", 0.2665, 0.3829, 0.8356], ["O", 0.2982, 0.1005, 0.6627], ["O", 0.7715, 0.5156, 0.5717], ["Al", 0.0623, 0.5549, 0.6188], ["Y", 0.8367, 0.4343, 0.5167], ["Al", 0.9174, 0.9933, 0.4152], ["Al", 0.4462, 0.3162, 0.4047], ["O", 0.6542, 0.6232, 0.4998], ["Al", 0.6281, 0.9026, 0.5548], ["O", 0.9593, 0.4515, 0.6642], ["O", 0.0624, 0.69, 0.639], ["Y", 0.7317, 0.101, 0.3675], ["O", 0.3431, 0.8619, 0.6701], ["O", 0.8119, 0.33, 0.3689], ["Al", 0.3041, 0.1296, 0.731], ["O", 0.1118, 0.4663, 0.4468], ["Al", 0.7296, 0.3727, 0.4127], ["Y", 0.4602, 0.993, 0.7274], ["Al", 0.6591, 0.4982, 0.7653], ["O", 0.6196, 0.9584, 0.6915], ["Al", 0.6496, 0.6225, 0.3139], ["O", 0.0427, 0.0876, 0.6648], ["O", 0.4421, 0.082, 0.4959], ["O", 0.3581, 0.3904, 0.3918], ["O", 0.7997, 0.8774, 0.7114], ["O", 0.12, 0.4083, 0.3504], ["O", 0.6007, 0.3729, 0.3826], ["O", 0.09, 0.0925, 0.3999], ["O", 0.6002, 0.6147, 0.3791], ["O", 0.4677, 0.7986, 0.7556], ["O", 0.8416, 0.174, 0.6441], ["Y", 0.9229, 0.0718, 0.5953], ["Y", 0.6431, 0.3808, 0.3001], ["Al", 0.8345, 0.8874, 0.3197], ["Al", 0.6738, 0.4683, 0.6245], ["Y", 0.3271, 0.6553, 0.6992], ["O", 0.0631, 0.7171, 0.7677], ["O", 0.6921, 0.7759, 0.2953], ["O", 0.3159, 0.3298, 0.6604], ["O", 0.5257, 0.7936, 0.8553], ["Al", 0.6769, 0.0868, 0.6507], ["O", 0.9429, 0.8902, 0.4666], ["Al", 0.4233, 0.8276, 0.819], ["Y", 0.7598, 0.7137, 0.4331], ["O", 0.557, 0.8875, 0.3865], ["O", 0.427, 0.5463, 0.5734], ["Y", 0.1748, 0.8872, 0.6256], ["O", 0.9524, 0.8559, 0.2848], ["Al", 0.4218, 0.4588, 0.7026], ["O", 0.7875, 0.5999, 0.3195], ["O", 0.6774, 0.2516, 0.2416], ["O", 0.7539, 0.2231, 0.8286], ["O", 0.4707, 0.4982, 0.8992], ["O", 0.4936, 0.1683, 0.3013], ["O", 0.793, 0.6424, 0.7507], ["O", 0.2384, 0.7361, 0.4405], ["Y", 0.263, 0.8821, 0.4955], ["O", 0.628, 0.0292, 0.3008], ["O", 0.0552, 0.0834, 0.5385], ["O", 0.1038, 0.8695, 0.5437], ["Al", 0.5472, 0.6583, 0.6163], ["Y", 0.4481, 0.5031, 0.4963], ["O", 0.3964, 0.6109, 0.3273], ["Al", 0.9787, 0.0295, 0.8313], ["Y", 0.1368, 0.2972, 0.411], ["O", 0.2214, 0.3342, 0.4959], ["O", 0.7829, 0.0213, 0.5372], ["O", 0.6537, 0.5994, 0.6233], ["Al", 0.207, 0.791, 0.3781], ["Al", 0.9399, 0.9238, 0.6752], ["O", 0.1202, 0.2748, 0.593], ["O", 0.6617, 0.7944, 0.5839], ["O", 0.2679, 0.707, 0.8268], ["O", 0.2103, 0.5456, 0.2526], ["Al", 0.9306, 0.736, 0.3334], ["Al", 0.3298, 0.6148, 0.5792], ["Y", 0.4597, 0.8287, 0.3193], ["O", 0.5779, 0.5105, 0.8173], ["Y", 0.0907, 0.404, 0.5299], ["O", 0.4705, 0.1859, 0.7439], ["Al", 0.8295, 0.1333, 0.4886], ["O", 0.2232, 0.0729, 0.4816], ["Al", 0.2003, 0.0491, 0.4139], ["O", 0.2681, 0.5962, 0.5204], ["O", 0.0173, 0.8448, 0.6967], ["Al", 0.257, 0.2313, 0.8279], ["Al", 0.1899, 0.228, 0.5447], ["Y", 0.0106, 0.5065, 0.3836], ["O", 0.2176, 0.6621, 0.3476], ["O", 0.9667, 0.8983, 0.7889], ["O", 0.9696, 0.1597, 0.8019], ["O", 0.5869, 0.9973, 0.5965], ["O", 0.466, 0.988, 0.8123], ["O", 0.0397, 0.7026, 0.3582], ["Al", 0.2617, 0.6114, 0.4555], ["Al", 0.4374, 0.5563, 0.3796], ["O", 0.8715, 0.2774, 0.7468], ["O", 0.1905, 0.905, 0.4164], ["O", 0.345, 0.4991, 0.7488], ["Al", 0.1242, 0.6263, 0.7938], ["O", 0.8913, 0.2805, 0.5165], ["Al", 0.5626, 0.0992, 0.2646], ["Al", 0.5196, 0.4028, 0.8675], ["O", 0.4064, 0.2524, 0.8468], ["O", 0.317, 0.886, 0.5737], ["Al", 0.8351, 0.3645, 0.7932], ["O", 0.6135, 0.1678, 0.6815], ["O", 0.2454, 0.2182, 0.7598], ["O", 0.8593, 0.5125, 0.4384], ["O", 0.7058, 0.9912, 0.7878], ["O", 0.6656, 0.7668, 0.7865], ["O", 0.4412, 0.7493, 0.6099], ["O", 0.3269, 0.2189, 0.5633], ["Al", 0.3743, 0.24, 0.6279], ["O", 0.7473, 0.8842, 0.4365], ["Al", 0.4268, 0.8836, 0.6131], ["Y", 0.4394, 0.5783, 0.8221], ["O", 0.8878, 0.8296, 0.3712], ["Y", 0.5495, 0.1923, 0.8245], ["Al", 0.6475, 0.8745, 0.7378], ["H", 0.2418, 0.5017, 0.233], ["H", 0.3694, 0.9424, 0.227], ["H", 0.7443, 0.2675, 0.2185], ["H", 0.9415, 0.8365, 0.2495], ["H", 0.7161, 0.4119, 0.8879], ["H", 0.9197, 0.5159, 0.8629], ["H", 0.3913, 0.4545, 0.9167], ["H", 0.8881, 0.4698, 0.9173]]}, "structure_after_r2scan": {"lattice_angstrom": [[12.271, 0.0, 0.0], [-6.135, 10.627, 0.0], [0.0, 0.0, 26.657]], "sites_fractional": [["Mo", 0.1439, 0.6414, 0.0659], ["Te", 0.8272, 0.3241, 0.0048], ["Te", 0.8285, 0.3243, 0.1263], ["Mo", 0.3252, 0.0051, 0.0657], ["Te", 0.9942, 0.6603, 0.9962], ["Te", 0.9934, 0.6574, 0.1368], ["Mo", 0.1429, 0.1405, 0.0661], ["Te", 0.8267, 0.8243, 0.005], ["Te", 0.8279, 0.8261, 0.1287], ["Mo", 0.3281, 0.5069, 0.066], ["Te", 0.9926, 0.1555, 0.9947], ["Te", 0.9938, 0.1581, 0.1365], ["Mo", 0.5089, 0.8256, 0.067], ["Te", 0.161, 0.4911, 0.9952], ["Te", 0.1601, 0.4895, 0.1353], ["Mo", 0.5089, 0.325, 0.0658], ["Te", 0.1581, 0.989, 0.9954], ["Te", 0.1603, 0.9911, 0.1366], ["Mo", 0.646, 0.644, 0.0677], ["Te", 0.325, 0.3221, 0.0053], ["Te", 0.3261, 0.3238, 0.1277], ["Mo", 0.827, 0.0072, 0.0662], ["Te", 0.4966, 0.6611, 0.9971], ["Te", 0.4931, 0.658, 0.1374], ["Mo", 0.6448, 0.1417, 0.0657], ["Te", 0.3268, 0.8237, 0.0041], ["Te", 0.3242, 0.8227, 0.127], ["Mo", 0.8275, 0.5071, 0.0662], ["Te", 0.4924, 0.1571, 0.9957], ["Te", 0.4921, 0.1572, 0.1352], ["Mo", 0.0086, 0.8247, 0.0669], ["Te", 0.6613, 0.4948, 0.997], ["Te", 0.6605, 0.4902, 0.137], ["Mo", 0.0094, 0.3227, 0.0653], ["Te", 0.6596, 0.9898, 0.9955], ["Te", 0.6608, 0.9927, 0.1369], ["Y", 0.9342, 0.6097, 0.7026], ["O", 0.7011, 0.3839, 0.7757], ["Al", 0.8121, 0.7932, 0.7623], ["O", 0.979, 0.4879, 0.8107], ["Al", 0.1477, 0.2551, 0.6585], ["Al", 0.2372, 0.5492, 0.3234], ["O", 0.5533, 0.1128, 0.3959], ["Al", 0.5957, 0.305, 0.6985], ["O", 0.6812, 0.0658, 0.4579], ["O", 0.4477, 0.325, 0.4704], ["O", 0.5366, 0.4259, 0.7205], ["O", 0.2069, 0.5599, 0.6178], ["O", 0.5646, 0.4739, 0.2836], ["O", 0.6785, 0.2883, 0.4706], ["O", 0.3444, 0.9041, 0.347], ["Y", 0.1341, 0.3698, 0.7733], ["Al", 0.6837, 0.8801, 0.835], ["Y", 0.784, 0.7174, 0.565], ["O", 0.1565, 0.5597, 0.7413], ["O", 0.3959, 0.5977, 0.4319], ["O", 0.8701, 0.4905, 0.8957], ["Al", 0.3789, 0.1857, 0.5041], ["O", 0.7411, 0.4515, 0.6796], ["Al", 0.5777, 0.1293, 0.4599], ["Al", 0.0833, 0.8726, 0.7591], ["O", 0.9287, 0.1445, 0.4383], ["O", 0.0181, 0.5255, 0.5536], ["O", 0.5372, 0.3206, 0.6322], ["O", 0.5336, 0.8405, 0.5027], ["O", 0.2415, 0.9801, 0.7525], ["O", 0.8305, 0.9473, 0.8607], ["O", 0.4532, 0.9416, 0.2403], ["O", 0.476, 0.6134, 0.6759], ["Al", 0.6124, 0.8899, 0.4462], ["O", 0.0804, 0.3212, 0.6944], ["Al", 0.9325, 0.3089, 0.6829], ["O", 0.3492, 0.1488, 0.3867], ["Al", 0.0637, 0.9679, 0.5094], ["Al", 0.8213, 0.1509, 0.792], ["O", 0.8627, 0.0154, 0.3507], ["O", 0.1275, 0.1056, 0.8534], ["O", 0.9084, 0.8898, 0.6107], ["O", 0.6234, 0.3543, 0.884], ["Al", 0.4254, 0.0705, 0.3567], ["O", 0.2606, 0.3841, 0.835], ["O", 0.2992, 0.1055, 0.6623], ["O", 0.7726, 0.5196, 0.5712], ["Al", 0.0622, 0.5587, 0.6162], ["Y", 0.836, 0.4349, 0.5167], ["Al", 0.9183, 0.9933, 0.4153], ["Al", 0.444, 0.3127, 0.4034], ["O", 0.6528, 0.6271, 0.4994], ["Al", 0.6303, 0.905, 0.5546], ["O", 0.9585, 0.4524, 0.6609], ["O", 0.0642, 0.6925, 0.6396], ["Y", 0.7333, 0.0959, 0.368], ["O", 0.3443, 0.864, 0.6706], ["O", 0.8057, 0.3248, 0.3678], ["Al", 0.3044, 0.1334, 0.7306], ["O", 0.109, 0.4633, 0.4453], ["Al", 0.7264, 0.3689, 0.4127], ["Y", 0.4631, 0.9962, 0.7272], ["Al", 0.6578, 0.5028, 0.7653], ["O", 0.6187, 0.9598, 0.6898], ["Al", 0.6604, 0.6163, 0.313], ["O", 0.0442, 0.0912, 0.6647], ["O", 0.4435, 0.0869, 0.4967], ["O", 0.3572, 0.3866, 0.3876], ["O", 0.7996, 0.8806, 0.7103], ["O", 0.1172, 0.404, 0.3471], ["O", 0.5982, 0.3673, 0.3822], ["O", 0.0903, 0.0924, 0.4006], ["O", 0.6063, 0.6098, 0.3777], ["O", 0.4667, 0.8029, 0.7543], ["O", 0.8413, 0.1762, 0.6432], ["Y", 0.9246, 0.0767, 0.5951], ["Y", 0.6476, 0.3709, 0.3007], ["Al", 0.843, 0.8821, 0.3196], ["Al", 0.6752, 0.4722, 0.6243], ["Y", 0.327, 0.6605, 0.6971], ["O", 0.0631, 0.7219, 0.7688], ["O", 0.7025, 0.7692, 0.2945], ["O", 0.317, 0.3348, 0.6604], ["O", 0.5242, 0.7953, 0.8541], ["Al", 0.6769, 0.09, 0.6499], ["O", 0.9436, 0.8907, 0.4673], ["Al", 0.4217, 0.8286, 0.8181], ["Y", 0.7619, 0.7117, 0.4331], ["O", 0.563, 0.8875, 0.3853], ["O", 0.4288, 0.5499, 0.5739], ["Y", 0.1757, 0.8913, 0.6276], ["O", 0.9637, 0.8525, 0.2859], ["Al", 0.4207, 0.4626, 0.7034], ["O", 0.7977, 0.5936, 0.32], ["O", 0.676, 0.2438, 0.2402], ["O", 0.751, 0.2246, 0.827], ["O", 0.4648, 0.495, 0.8997], ["O", 0.4932, 0.1575, 0.3016], ["O", 0.7936, 0.6453, 0.7505], ["O", 0.2449, 0.7481, 0.4492], ["Y", 0.2615, 0.8911, 0.4989], ["O", 0.6346, 0.0271, 0.3001], ["O", 0.0533, 0.0894, 0.5367], ["O", 0.1028, 0.8772, 0.5471], ["Al", 0.5466, 0.6608, 0.6169], ["Y", 0.443, 0.5099, 0.4957], ["O", 0.4018, 0.6107, 0.3259], ["Al", 0.9773, 0.0337, 0.8302], ["Y", 0.1374, 0.2968, 0.4095], ["O", 0.221, 0.3341, 0.4942], ["O", 0.7848, 0.0225, 0.5368], ["O", 0.6537, 0.6022, 0.6233], ["Al", 0.212, 0.788, 0.3845], ["Al", 0.9402, 0.9273, 0.6745], ["O", 0.1216, 0.2781, 0.5931], ["O", 0.6618, 0.7978, 0.5854], ["O", 0.2682, 0.7015, 0.8254], ["O", 0.2218, 0.6086, 0.2659], ["Al", 0.9403, 0.7308, 0.334], ["Al", 0.3323, 0.6199, 0.5751], ["Y", 0.4683, 0.8282, 0.3167], ["O", 0.5753, 0.5149, 0.8171], ["Y", 0.0947, 0.4106, 0.5276], ["O", 0.4706, 0.1885, 0.7436], ["Al", 0.8309, 0.1348, 0.4884], ["O", 0.2234, 0.0737, 0.482], ["Al", 0.1995, 0.0476, 0.4141], ["O", 0.2796, 0.591, 0.5139], ["O", 0.0159, 0.8467, 0.6965], ["Al", 0.2549, 0.2344, 0.8269], ["Al", 0.1898, 0.2318, 0.5441], ["Y", 0.004, 0.4982, 0.3838], ["O", 0.2259, 0.6437, 0.3719], ["O", 0.9651, 0.902, 0.7882], ["O", 0.9684, 0.1646, 0.8008], ["O", 0.5875, 0.9997, 0.5957], ["O", 0.4621, 0.9887, 0.812], ["O", 0.0517, 0.6962, 0.3568], ["Al", 0.2621, 0.6149, 0.4461], ["Al", 0.444, 0.5531, 0.3768], ["O", 0.8683, 0.2799, 0.7451], ["O", 0.1862, 0.9027, 0.4165], ["O", 0.3418, 0.5028, 0.7489], ["Al", 0.1235, 0.6287, 0.7925], ["O", 0.8935, 0.2819, 0.5167], ["Al", 0.5637, 0.0921, 0.264], ["Al", 0.519, 0.4059, 0.8669], ["O", 0.4045, 0.2559, 0.846], ["O", 0.3174, 0.8907, 0.5754], ["Al", 0.8316, 0.3658, 0.7919], ["O", 0.6148, 0.1713, 0.6815], ["O", 0.2463, 0.2225, 0.759], ["O", 0.857, 0.5097, 0.4376], ["O", 0.703, 0.9938, 0.7859], ["O", 0.6654, 0.7708, 0.785], ["O", 0.4392, 0.7507, 0.6094], ["O", 0.3268, 0.2225, 0.5629], ["Al", 0.3754, 0.2452, 0.6275], ["O", 0.7493, 0.8828, 0.4356], ["Al", 0.4282, 0.8867, 0.6135], ["Y", 0.432, 0.5783, 0.8238], ["O", 0.8933, 0.8219, 0.3713], ["Y", 0.5453, 0.1931, 0.8244], ["Al", 0.6467, 0.8762, 0.7363], ["H", 0.2123, 0.5577, 0.2369], ["H", 0.3718, 0.9173, 0.2265], ["H", 0.742, 0.2618, 0.2162], ["H", 0.9603, 0.838, 0.2503], ["H", 0.715, 0.4093, 0.8885], ["H", 0.9242, 0.505, 0.8659], ["H", 0.3876, 0.4467, 0.9184], ["H", 0.8815, 0.4311, 0.9157]]}, "definitions": "The barrier for holes is the channel's valence edge less the insulator's, and that for electrons is the insulator's conduction edge less the channel's. By our own rule, the glass's valence edge passes over one filled level for every 20 anions, which in oxides usually puts it 0.2 to 0.7 eV under the highest, and with nitrogen can put it further. Its conduction edge passes over up to as many empty levels that are spread over fewer than ten atoms.", "run_times": ["r²SCAN and HSE06 on the channel in our DFT code, 2 runs (3 to 12 atoms): 17 to 235 s each on 16 vCPUs (AMD EPYC, Intel Xeon).", "melt, quench and vibrations of the glass with PET-MAD, 6 runs (115 atoms): 1,015 to 2,264 s each on 4 vCPUs (AMD EPYC, Intel Xeon).", "r²SCAN relaxation of the glass in our DFT code, 6 runs (115 atoms): 102 to 998 s each on 16 vCPUs (AMD EPYC, Intel Xeon).", "levels of the glass in our DFT code, once with HSE06 and twice with dielectric-dependent PBE0, 6 runs (115 atoms): 194 to 282 s each on 16 vCPUs (AMD EPYC, Intel Xeon).", "melt and quench of the film with PET-MAD, 16 runs (172 atoms): 1,478 to 4,420 s each on 4 vCPUs (AMD EPYC, Intel Xeon).", "relaxation of the sheet on the film with PET-MAD and D3, 16 runs (208 atoms): 349 to 1,325 s each on 4 vCPUs (AMD EPYC, Intel Xeon).", "r²SCAN+rVV10 relaxation of the stack in our DFT code, 16 runs (208 atoms): 93 to 242 s each on 16 vCPUs (AMD EPYC, Intel Xeon)."]}